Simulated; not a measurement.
{"formula": "YTi2Al5", "space_group": "I4/mmm", "property": "relaxed structure and formation energy", "method": {"name": "r²SCAN", "program": "dft", "known_error": "On alloys and other crystals with few anions or none in our tests, it missed measured formation enthalpies by 0.05 eV per atom and volumes by 1.5% on average. Its competing phases and elements may have used any of our builds. Put on one zero, their energies agreed within 0.13 meV per atom in nine of ten, but about one magnetic run in fifty ended in another state."}, "notes": ["A learned potential took the relaxation's first steps, and DFT finished it. No distortion of lower symmetry was looked for, except any that an order of spins or orbitals brings, so the crystal may be unstable against one.", "The hull is built from a list of measured and predicted phases of these elements, in the same method. Most of those were relaxed by a learned potential and then loosely by DFT, which in a few left the potential's cell as it was.", "In our tests the cohesive energies of 22 transition metals missed by 0.4 eV per atom on average, and a compound carries its elements' errors in proportion.", "The states at the Fermi level are averaged over about 0.1 eV.", "A label such as Al1 counts that element's sites, in the structure's order.", "The formation energy is relative to hcp Y (ferromagnetic in r²SCAN, unlike the real metal; the moments lower that metal by about 40 meV per Y atom), ω-Ti (lower in r²SCAN than its usual form) and fcc Al.", "Our list of phases has no other structure of this formula, so none was compared."], "caution": "Some of these results are doubtful; see the notes after them.", "structure": {"cell": {"a": 4.096, "c": 16.853}, "sites": [["Y", "2a", 0, 0, 0], ["Ti", "4e", 0, 0, 0.2427], ["Al", "2b", 0, 0, 0.5], ["Al", "8g", 0, 0.5, 0.1334]], "relaxed_in": "r²SCAN", "before_relaxation": {"source": "a calculated one from the Alexandria database", "space_group": "I4/mmm", "cell": {"a": 4.11, "c": 16.89}, "sites": [["Y", "2a", 0, 0, 0], ["Ti", "4e", 0, 0, 0.2427], ["Al", "2b", 0, 0, 0.5], ["Al", "8g", 0, 0.5, 0.1337]]}}, "values": {"formation_energy_eV_per_atom": -0.43, "energy_above_hull_meV_per_atom": 76, "cohesive_energy_eV_per_atom": 4.36, "band_gap_eV": 0.0, "states_at_fermi_level_per_eV_per_atom": 0.46, "unenhanced_sommerfeld_coefficient_mJ_per_K2_per_mol_of_atoms": 1.08, "density_g_per_cm3": 3.75, "volume_Å3_per_atom": 17.67, "magnetic_order": "antiferromagnetic", "kind_of_order_is_decided_in_this_method": false, "net_moment_μB_per_formula_unit": 0.0, "dimensions_of_bonding": 3, "is_polar": false, "nearest_neighbours_Å": {"Ti–Al": 2.75, "Y–Al": 2.9}, "neighbours": {"Y": "12 Al (4 at 2.90 and 8 at 3.04 Å) [cuboctahedron]", "Ti": "8 Al (4 at 2.75 and 4 at 2.92 Å) and 4 Ti at 2.91 Å [cuboctahedron]", "Al1": "4 Y at 2.90 Å and 8 Al at 3.04 Å [cuboctahedron]", "Al2": "4 Ti (2 at 2.75 and 2 at 2.92 Å), 6 Al (4 at 2.90 and 2 at 3.04 Å) and 2 Y at 3.04 Å [cuboctahedron]"}, "lowest_mixture_of_other_formulas": [{"formula": "TiAl2", "space_group": "I4_1/amd", "share_of_atoms": 0.375, "formation_energy_eV_per_atom": -0.471, "structure_is_from": "the Materials Project"}, {"formula": "YAl2", "space_group": "Fd-3m", "share_of_atoms": 0.375, "formation_energy_eV_per_atom": -0.581, "structure_is_from": "the Materials Project"}, {"formula": "TiAl", "space_group": "P4/mmm", "share_of_atoms": 0.25, "formation_energy_eV_per_atom": -0.444, "structure_is_from": "the Materials Project"}], "energy_above_that_mixture_meV_per_atom": 76}, "notes_on_the_results": {"notes": ["The magnetic order is undecided, since the lowest states are too close to rank with confidence. Only some starts reach its moments, and DFT often gives such a metal moments that the real one lacks, so this one's may not be real."]}, "run_times": {"relaxation_and_ground_state": ["The learned potential PET-MAD, first guess at the structure, which DFT may not use (8 atoms): 12 s on 4 vCPUs (AMD EPYC).", "r²SCAN single point, 11 runs: from 4 s (8 atoms, 243 k-points, light settings) to 22 s (16 atoms, 144 k-points, spin-polarised, light settings) on 4 vCPUs (AMD EPYC), summing to 2.2 min.", "r²SCAN single point, 5 runs (16 atoms, spin-polarised): from 8 s (144 k-points, light settings) to 14 s (288 k-points) on 16 vCPUs (AMD EPYC), summing to 57 s.", "r²SCAN relaxation, 2 runs (8 atoms, 243 k-points, spin-polarised): 10 s (5 steps) and 10 s (4 steps) on 16 vCPUs (AMD EPYC).", "r²SCAN single point with band energies (16 atoms, 288 k-points, bands at 103 k-points, spin-polarised): 22 s on 16 vCPUs (AMD EPYC).", "Together these used 36 vCPU-minutes."]}}